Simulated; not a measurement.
{"formula": "Na2TlPuI6", "space_group": "R3", "property": "relaxed structure and formation energy", "method": {"name": "r²SCAN+U (U = 1 eV on Pu)", "program": "dft", "known_error": "On 18 oxides and halides of Np and Pu in our tests, each left out of the fit of its elements' energies, it missed measured formation enthalpies by 0.04 eV per atom on average, but, partly against estimated enthalpies, it put some halides 0.05 to 0.27 too low."}, "notes": ["A learned potential took the relaxation's first steps, and DFT finished it. No distortion of lower symmetry was looked for, except any that an order of spins or orbitals brings, so the crystal may be unstable against one.", "The values with spin–orbit coupling rest on a further run, with no atom moved and the spins started along c. All the others leave it out.", "The hull is built from a list of measured and predicted phases of these elements, in the same method. Most of those were relaxed by a learned potential and then loosely by DFT, which in a few left the potential's cell as it was.", "The energies of the metals with a U, and of O₂, F₂ and Cl₂, each have a shift that is fitted to measured formation enthalpies.", "The density takes Pu's mass number as 244.", "A label such as Na1 counts that element's sites, in the structure's order.", "The formation energy is relative to bcc Na, hcp Tl, Pu's fitted energy and solid I₂.", "Our list of phases has no other structure of this formula, so none was compared.", "The moments on plutonium are the spins alone, without the orbital moment, which opposes the spin and is usually as large or larger. The real moments on plutonium, and their order, may be quite different, or they may vanish. With five 5f electrons plutonium's real moment is about 1 μB at most, and with six it is zero, so a larger spin here doesn't mean a larger real moment.", "Plutonium has no stable isotope, so this crystal is radioactive.", "The formation energy isn't corrected for spin–orbit coupling.", "In our tests on NpO₂ and PuO₂, the gap in r²SCAN+U was 0.9 to 1.4 eV too narrow (against the measured gaps in McCleskey et al., J. Appl. Phys. 113, 013515, 2013).", "r²SCAN+U can choose the wrong magnetic order, or give one to a crystal that really has none."], "caution": "Some of these results are doubtful; see the notes after them.", "structure": {"cell": {"a": 8.112, "c": 22.453}, "sites": [["Na", "3a", 0, 0, 0], ["Na", "3a", 0, 0, 0.4879], ["Tl", "3a", 0, 0, 0.1872], ["Pu", "3a", 0, 0, 0.6749], ["I", "9b", 0.0038, 0.3443, 0.4157], ["I", "9b", 0.0162, 0.6294, 0.2542]], "relaxed_in": "r²SCAN+U (U = 1 eV on Pu)", "before_relaxation": {"source": "a calculated one from the Alexandria database", "space_group": "R3", "cell": {"a": 8.139, "c": 22.768}, "sites": [["Na", "3a", 0, 0, 0], ["Na", "3a", 0, 0, 0.4878], ["Tl", "3a", 0, 0, 0.1863], ["Pu", "3a", 0, 0, 0.6747], ["I", "9b", 0.0077, 0.3493, 0.4158], ["I", "9b", 0.0204, 0.6327, 0.2549]]}}, "values": {"formation_energy_eV_per_atom": -1.326, "energy_above_hull_meV_per_atom": 17, "band_gap_eV": 1.59, "gap_is_direct": false, "least_direct_gap_eV": 1.64, "density_g_per_cm3": 4.89, "volume_Å3_per_atom": 42.65, "magnetic_order": "ferromagnetic", "kind_of_order_is_decided_in_this_method": false, "net_moment_μB_per_formula_unit": 5.0, "band_gap_with_spin_orbit_eV": 1.62, "dimensions_of_bonding": 3, "is_polar": true, "nearest_neighbours_Å": {"Pu–I": 3.12, "Na–I": 3.19, "Tl–I": 3.42}, "neighbours": {"Na1": "6 I (3 at 3.19 and 3 at 3.27 Å) [NaI₆ octahedron, angles 83 to 95°]", "Na2": "6 I (3 at 3.22 and 3 at 3.31 Å) [NaI₆ octahedron, angles 79 to 97°]", "Tl": "6 I (3 at 3.42 and 3 at 3.58 Å) [TlI₆ octahedron, angles 81 to 102°]", "Pu": "6 I (3 at 3.12 and 3 at 3.13 Å) [PuI₆ octahedron, angles 85 to 95°]", "I1": "1 Pu at 3.12 Å, 2 Na at 3.22 and 3.27 Å and 1 Tl at 3.58 Å", "I2": "1 Pu at 3.13 Å, 2 Na at 3.19 and 3.31 Å and 1 Tl at 3.42 Å"}, "lowest_mixture_of_other_formulas": [{"formula": "NaI", "space_group": "Fm-3m", "share_of_atoms": 0.4, "formation_energy_eV_per_atom": -1.484, "structure_is_from": "the Materials Project"}, {"formula": "Tl3PuI6", "space_group": "P2_1/c", "share_of_atoms": 0.333, "formation_energy_eV_per_atom": -1.055, "structure_is_from": "Alexandria"}, {"formula": "PuI3", "space_group": "R-3", "share_of_atoms": 0.267, "formation_energy_eV_per_atom": -1.49, "structure_is_from": "Alexandria"}], "energy_above_that_mixture_meV_per_atom": 17}, "notes_on_the_results": {"notes": ["Through its 6 I, Na1 shares a face with 1 Tl, edges with 3 Pu, and corners with 6 Na (Na–I–Na 128 to 144°) and 3 Tl. Through its 6 I, Na2 shares a face with 1 Pu, edges with 3 Tl, and corners with 6 Na (Na–I–Na 128 to 144°) and 3 Pu. Through its 6 I, Tl shares a face with 1 Na, edges with 3 Na, and corners with 3 Na and 6 Pu. Through its 6 I, Pu shares a face with 1 Na, edges with 3 Na, and corners with 3 Na and 6 Tl.", "The magnetic order is undecided, since the lowest states are too close to rank with confidence. The spins lie 8.1 Å or more apart and hardly couple, so they would be paramagnetic at all but the lowest temperatures.", "The gap depends on the order: in r²SCAN+U and on the same k-points, another state, with opposed spins and no net moment, has a gap that is 0.08 eV wider.", "An order of the f orbitals shifts atoms by up to 0.03 Å, which is averaged out in the structure that is given.", "Occupations of the f shells' natural orbitals, out of 1 for each spin, with U = 1 eV on Pu: Pu, majority 1.00 × 4, 0.99, 0.08 × 2 and minority 0.04 × 2, 0.03, 0.01 × 3, 0.00. These 5f orbitals are found without spin–orbit coupling, which would mix them, so the real states are combinations of them.", "The electrons with a U may settle in several states, and this is the lowest that a search found in this cell. The orbitals with a U have less symmetry than the starting structure, and the atoms were free to follow.", "The band gap is indirect, from a point near k = (0.24, −0.05, 0.41) to the zone-boundary point k = (0, 0.5, 1). Both edges of the gap belong to the majority spin. The least direct gap within one spin lies at a point near k = (0.2, 0, 0.6). Here k is in the reciprocal axes of the conventional cell."]}, "run_times": {"relaxation_and_ground_state": ["The learned potential PET-OMat, first guess at the structure, which DFT may not use (10 atoms): 8 s on 4 vCPUs (AMD EPYC).", "r²SCAN+U single point, 6 runs (10 atoms, spin-polarised): from 68 s (3×3×3 k-mesh, light settings) to 12 min (3×3×3 k-mesh) on 4 vCPUs (Intel Xeon), summing to 22 min.", "r²SCAN+U single point, 14 runs (spin-polarised, light settings): from 29 s to 3.3 min (both of those: 20 atoms, 18 k-points) on 16 vCPUs (Intel Xeon), summing to 14 min.", "r²SCAN+U search for the lowest filling of the orbitals, 3 runs (10 atoms, spin-polarised, light settings): from 58 s (8 k-points) to 3.8 min (9 k-points) on 4 vCPUs (Intel Xeon), summing to 8.0 min.", "r²SCAN+U relaxation, 6 runs (spin-polarised): from 3.8 min (10 atoms, 3×3×3 k-mesh, 5 steps) to 11 min (20 atoms, 72 k-points, 2 steps) on 16 vCPUs (Intel Xeon), summing to 45 min.", "r²SCAN+U single point with band energies, 4 runs (10 atoms, spin-polarised): from 71 s (3×3×3 k-mesh, bands at 20 k-points) to 4.8 min (144 k-points, bands at 74 k-points) on 16 vCPUs (Intel Xeon), summing to 13 min.", "r²SCAN+U+SOC single point with band energies (10 atoms, 3×3×3 k-mesh, bands at 20 k-points): 20 min on 16 vCPUs (Intel Xeon).", "Together these used 27 vCPU-hours."]}}